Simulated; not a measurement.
{"formula": "C14H12N2O", "space_group": "P-1", "property": "relaxed structure and formation energy", "method": {"name": "r²SCAN+rVV10", "program": "dft", "known_error": "On molecular and organic crystals with hydrogen in our tests, none with a Hubbard U, it put 14 formation energies 0.1 eV per atom below their measured enthalpies, and made volumes 5% too small, on average. Its competing phases and elements may have used any of our builds. Put on one zero, their energies agreed within 0.13 meV per atom in nine of ten, but about one magnetic run in fifty ended in another state."}, "notes": ["The hull is built from a list of measured and predicted phases of these elements, in the same method. Most of those were relaxed by a learned potential and then loosely by DFT, which in a few left the potential's cell as it was.", "The formation energy leaves out zero-point energy, which matters with so much hydrogen.", "The cohesive energy is relative to free atoms, and not to free molecules.", "An organic compound can lie far above the hull and still keep, since its bonds change only over high barriers.", "The groups are judged by their atoms' distances, and leave out bonds to metals.", "A label such as C1 counts that element's sites, in the structure's order.", "The formation energy is relative to graphite, H₂ molecules, O₂ molecules and N₂ molecules.", "Our list of phases has no other structure of this formula, so none was compared.", "In a crystal of molecules, the gap in r²SCAN+rVV10 was typically 35 to 45% narrower than by G₀W₀ in our tests."], "structure": {"cell": {"a": 6.824, "b": 9.072, "c": 9.229, "alpha": 84.3, "beta": 78.04, "gamma": 69.56}, "sites": [["C", "2i", -0.0225, 0.3308, 0.141], ["C", "2i", 0.0105, 0.1701, 0.0906], ["C", "2i", 0.1111, 0.6277, 0.7033], ["C", "2i", 0.184, 0.4686, 0.6632], ["C", "2i", 0.1997, 0.2098, 0.1056], ["C", "2i", 0.1981, 0.7002, 0.4553], ["C", "2i", 0.2074, 0.8225, 0.3495], ["C", "2i", 0.2622, 0.4304, 0.5169], ["C", "2i", 0.2757, 0.2208, 0.6537], ["C", "2i", 0.2752, 0.5425, 0.4031], ["C", "2i", 0.2883, 0.7901, 0.2024], ["C", "2i", 0.3342, 0.0496, 0.6811], ["C", "2i", 0.3542, 0.5124, 0.2516], ["C", "2i", 0.3604, 0.6352, 0.1529], ["H", "2i", 0.0151, 0.8352, 0.0203], ["H", "2i", 0.0621, 0.5724, 0.9384], ["H", "2i", 0.0399, 0.908, 0.8258], ["H", "2i", 0.1477, 0.9426, 0.3873], ["H", "2i", 0.2474, -0.0016, 0.6254], ["H", "2i", 0.2736, 0.1602, 0.2007], ["H", "2i", 0.2998, 0.0261, 0.7999], ["H", "2i", 0.3013, 0.232, 0.0053], ["H", "2i", 0.2962, 0.8854, 0.1232], ["H", "2i", 0.4095, 0.3922, 0.2154], ["H", "2i", 0.4197, 0.6142, 0.0359], ["H", "2i", 0.5037, 0.9919, 0.6397], ["O", "2i", 0.3211, 0.2717, 0.5083], ["N", "2i", 0.1191, 0.7388, 0.6003], ["N", "2i", 0.1942, 0.332, 0.7482]], "relaxed_in": "r²SCAN+rVV10", "before_relaxation": {"source": "a measured one from the Crystallography Open Database", "space_group": "P-1", "cell": {"a": 7.254, "b": 9.234, "c": 9.351, "alpha": 85.06, "beta": 81.06, "gamma": 68.36}, "sites": [["C", "2i", 0.0051, 0.3344, 0.1525], ["C", "2i", 0.0088, 0.1903, 0.092], ["C", "2i", 0.0923, 0.6206, 0.6996], ["C", "2i", 0.1713, 0.4616, 0.663], ["C", "2i", 0.1913, 0.1967, 0.1289], ["C", "2i", 0.2002, 0.6856, 0.4626], ["C", "2i", 0.2141, 0.8042, 0.361], ["C", "2i", 0.2622, 0.4213, 0.5263], ["C", "2i", 0.2664, 0.2169, 0.6582], ["C", "2i", 0.2838, 0.5292, 0.4171], ["C", "2i", 0.3068, 0.7693, 0.2236], ["C", "2i", 0.3167, 0.0472, 0.6861], ["C", "2i", 0.3782, 0.4973, 0.2744], ["C", "2i", 0.3889, 0.616, 0.1808], ["H", "2i", 0.0043, 0.8073, 0.01], ["H", "2i", 0.0045, 0.5786, 0.9175], ["H", "2i", 0.0533, 0.8736, 0.8464], ["H", "2i", 0.1593, 0.9076, 0.3883], ["H", "2i", 0.2426, 0.0107, 0.6307], ["H", "2i", 0.2434, 0.1365, 0.2136], ["H", "2i", 0.2827, 0.0274, 0.7873], ["H", "2i", 0.2924, 0.2028, 0.05], ["H", "2i", 0.315, 0.8489, 0.1579], ["H", "2i", 0.4332, 0.3951, 0.2438], ["H", "2i", 0.4525, 0.5939, 0.0866], ["H", "2i", 0.4575, 0.9937, 0.6583], ["O", "2i", 0.325, 0.2623, 0.5199], ["N", "2i", 0.1068, 0.7286, 0.6008], ["N", "2i", 0.1759, 0.328, 0.747]]}}, "values": {"formation_energy_eV_per_atom": -0.05, "energy_above_hull_meV_per_atom": 208, "cohesive_energy_eV_per_atom": 5.17, "band_gap_eV": 3.06, "gap_is_direct": true, "least_direct_gap_eV": 3.06, "density_g_per_cm3": 1.42, "volume_Å3_per_atom": 9.03, "magnetic_order": "none", "covalent_groups_of_non_metals_per_formula_unit": {"C14H12N2O": 1}, "dimensions_of_bonding": 0, "is_polar": false, "nearest_neighbours_Å": {"C–H": 1.08, "C–N": 1.29, "C–O": 1.36, "C–C": 1.37}, "neighbours": {"C1": "1 H at 1.08 Å and 3 C (1 at 1.47, 1 at 1.50 and 1 at 1.52 Å)", "C2 and C5": "2 H at 1.08 Å (117° apart) and 2 C at 1.49 to 1.52 Å (C–C–C 60 to 61°)", "C3, C4 and C6": "1 N at 1.32 to 1.39 Å and 2 C at 1.38 to 1.47 Å", "C7, C11, C13 and C14": "1 H at 1.08 to 1.09 Å and 2 C at 1.37 to 1.41 Å (C–C–C 120 to 121°)", "C8": "1 O at 1.36 Å and 2 C at 1.38 and 1.40 Å", "C9": "1 N at 1.29 Å, 1 O at 1.38 Å and 1 C at 1.47 Å", "C10": "3 C (1 at 1.40, 1 at 1.41 and 1 at 1.44 Å)", "C12": "3 H at 1.09 Å and 1 C at 1.47 Å", "H1, H2, H3, H4, H5, H6, H7, H8, H9, H10, H11 and H12": "1 C at 1.08 to 1.09 Å", "O": "2 C at 1.36 and 1.38 Å (104° apart)", "N1 and N2": "2 C at 1.29 to 1.39 Å (104 to 120° apart)"}, "lowest_mixture_of_other_formulas": [{"formula": "C", "share_of_atoms": 0.448}, {"formula": "NH3·H2O", "space_group": "Pbca", "share_of_atoms": 0.241, "formation_energy_eV_per_atom": -0.675}, {"formula": "CH4", "space_group": "I-43m", "share_of_atoms": 0.172, "formation_energy_eV_per_atom": -0.258, "structure_is_from": "the Materials Project"}, {"formula": "NH3", "space_group": "P2_13", "share_of_atoms": 0.138, "formation_energy_eV_per_atom": -0.365, "structure_is_from": "the Materials Project"}], "energy_above_that_mixture_meV_per_atom": 208}, "measured": ["Measured at 295 K: a = 7.254 Å, b = 9.234 Å, c = 9.351 Å, α = 85.06°, β = 81.06° and γ = 68.36° (Su et al., Organic Chemistry Frontiers, 2019; COD 1554946). The relaxed volume is 8.9% smaller. In the measured cell, the relaxed fractional coordinates put the farthest atom 0.55 Å from its measured place."], "notes_on_the_results": {"notes": ["DFT reaches this structure both by itself and after a learned potential has taken the relaxation's first steps. No distortion of lower symmetry was looked for, except any that an order of spins or orbitals brings, so the crystal may be unstable against one.", "Its volume ends 9% smaller than in the measured structure from which it began. The calculation leaves out thermal and zero-point expansion.", "The strongest bonds, judged by their lengths, form separate C₁₄H₁₂ON₂ groups, and the shortest contact between those is H–H at 1.95 Å. Between atoms other than H it is C–C at 3.35 Å.", "No moments survive from a start with parallel spins.", "The band gap is direct, at Γ."]}, "run_times": {"relaxation_and_ground_state": ["The learned potential PET-MAD, first guess at the structure, which DFT may not use (58 atoms): 37 s on 4 vCPUs (Intel Xeon).", "r²SCAN+rVV10 single point, 2 runs (58 atoms, spin-polarised): 24 s (3×3×3 k-mesh) and 27 s (24 k-points) on 16 vCPUs (Intel Xeon).", "r²SCAN+rVV10 relaxation, 5 runs (58 atoms): from 14 s (24 k-points, 2 steps) to 76 s (3×3×3 k-mesh, 16 steps) on 16 vCPUs (Intel Xeon), summing to 3.2 min.", "r²SCAN+rVV10 single point with band energies, 2 runs (58 atoms, 24 k-points): 14 s (bands at 7 k-points) and 29 s (bands at 92 k-points) on 16 vCPUs (Intel Xeon).", "Together these used 78 vCPU-minutes."]}}